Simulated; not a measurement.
{"formula": "CrIrTe", "space_group": "Amm2", "property": "band gap", "method": {"name": "HSE06, without phonons or spin–orbit coupling", "program": "dft", "known_error": "In our tests HSE06 left no gap in two magnets that are measured to have one of about 1 eV or more."}, "notes": ["The calculation keeps the crystal's symmetry, so it could miss a gap that needs orbitals or charges to order, or atoms to pair.", "Spin–orbit coupling, which is left out, can open a gap in a partly filled 4d or 5d shell.", "The remaining notes are on the crystal's structure and ground state.", "r²SCAN+rVV10 can give a metal moments that are too large, or that the real one lacks, and can choose the wrong order.", "r²SCAN's large moments on Cr made several metals' volumes over 5% too large in our tests."], "caution": "The crystal's structure or ground state is in some doubt; see the notes after the results.", "structure": {"cell": {"a": 3.885, "b": 3.827, "c": 16.598}, "sites": [["Cr", "2a", 0, 0, 0], ["Cr", "2a", 0, 0, 0.3982], ["Ir", "2b", 0.5, 0, 0.4998], ["Ir", "2b", 0.5, 0, 0.8895], ["Te", "2a", 0, 0, 0.7832], ["Te", "2b", 0.5, 0, 0.1114]], "relaxed_in": "r²SCAN+rVV10", "starting_structure": "a calculated one from the Alexandria database"}, "values": {"band_gap_eV": 0.0}, "ground_state": {"method": "r²SCAN+rVV10", "program": "dft", "energy_above_hull_meV_per_atom": 139, "band_gap_eV": 0.0, "band_gap_with_spin_orbit_eV": 0.0, "magnetic_order": "ferrimagnetic", "kind_of_order_is_decided_in_this_method": false}, "notes_on_the_results": {"notes": ["Neither spin has a gap at the Fermi level in HSE06.", "The remaining notes are on the crystal's structure and ground state.", "Another structure of this formula, one from OQMD in space group Cmcm, lies 55 meV per atom below the crystal."]}, "run_times": {"this_property": ["HSE06 single point with band energies, 2 runs (6 atoms, 189 k-points, bands at 10 k-points, spin-polarised): 35 to 72 s each on 16 vCPUs (AMD EPYC).", "PBEsol+U single point, 2 runs (6 atoms, 36 k-points, spin-polarised): 6 s each on 4 vCPUs (AMD EPYC).", "PBEsol+U search for the lowest filling of the orbitals (6 atoms, 36 k-points, spin-polarised, light settings): 8 s on 4 vCPUs (AMD EPYC).", "Together these used 30 vCPU-minutes."]}}